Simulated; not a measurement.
{"step": "CH3F* → CH3* + F*", "face": "NiAl(110)", "about": "Part of a network of reactions for the thermal atomic layer deposition of NiAl on itself. The slab was cut from the crystal at rev-vdW-DF2's lattice (a = 2.881 Å), and is 6.2 Å thick, with its lowest 50% of atoms held and Al and Ni outermost. In rev-vdW-DF2 it had the lowest surface energy of 8 endings of 5 low-index faces that aren't polar, each in its smallest cell, at chemical potentials midway between those of the film's equilibria with its two neighbouring solids. In rev-vdW-DF2's tests of this slab with Cl, CO and an adatom, a finer k-mesh than the energies' moved an energy of adsorption by up to 0.02 eV (1.2%), a wider cell (where the site was the same) by 0.01 eV (1.1%), and more held layers by 0.04 eV (2.9%), where the percentages are of those energies' mean size.", "method": "Plane-wave PAW DFT in our DFT code. rev-vdW-DF2 made the structures and vibrations, from starts that learned potentials proposed, and r²SCAN+rVV10, optB88-vdW and RPBE are single points on those structures. optB88-vdW is close kin to rev-vdW-DF2, so their agreement shows little, and RPBE has no dispersion, so it binds large fragments too weakly. A star marks what is adsorbed. Each fragment is alone in its cell on a clean face, where a film that grows is crowded and rough. Energies are electronic, with no zero-point energy unless they say so. The slab is Al32Ni32, with its lowest 32 atoms held, in a cell of 0.94 nm² by 22.5 Å, with a dipole correction. Its k-mesh is 2×2 shifted for structures and 3×3 for energies, which are extrapolated from a Gaussian smearing of 0.2 eV. Each energy had a search for lower electronic states. rev-vdW-DF2's also tested for a magnet, and the other methods have spin only where it found one. Wavenumbers are with the slab held still, so by the reduced mass the stretch of a bond to one of its atoms is too low, by up to about half where that atom is much the lighter. Reactants and products are each at their lowest found, and apart, from runs that aren't among those timed here. Free molecules and solids were relaxed in rev-vdW-DF2 too, in cells and meshes of their own, and each method has one cutoff for them and the slab. Atoms count as bonded within 1.22 times the sum of their covalent radii plus 0.1 Å, and hollows of different stacking aren't told apart.", "search": "The learned potential PET-MAD began 18 scans and 40 guesses with the bonds half made, and refined the lowest, which it also tried at 24 other places. Another learned potential climbed from 32 copies of the lowest tops. DFT tried 2 of the lowest paths, and a lower one may exist. Moves between sites and conformers are taken to be faster than the step. One calculator jumped between all these structures, which is the likely cause of any warning on its trajectory's energy.", "known_errors": ["Against 15 barriers of small molecules on Ru, Rh, Ir and NiAl, derived from measurements (three are those of functionals that match molecular beams, one of them RPBE), the mean absolute error was 0.41 eV (46% of the mean size) in rev-vdW-DF2, 0.50 (55%) in r²SCAN+rVV10, 0.35 (39%) in optB88-vdW and 0.16 (18%) in RPBE. On average rev-vdW-DF2 put the 7 from the gas 0.56 eV (77%) too low, the 5 splittings on the surface 0.29 eV (31%) too low and the 3 recombinations 0.28 eV (22%) too high. In rev-vdW-DF2, 29 differences between them of over 0.2 eV (0.87 on average) were 58% off, and 86% had the right sign. So rev-vdW-DF2 missed our pass mark (0.2 eV and 25%, with differences under 50% off and 85% right in sign). RPBE met it. Trends between faces are barely tested. No measured case had a halogen, a precursor or a large ligand, or was on Mo or a silicide.", "A random 162 steps were searched again on PET-MAD alone, about three times as hard and from another seed. In rev-vdW-DF2 its top was over 0.1 eV lower (about 14% of a typical barrier) in 24, and that much higher in 11. Only 10 of the lower ones were converged saddles that lead to the products, and those were at most 0.5 eV lower.", "As a test of the program alone, VASP made r²SCAN+rVV10 single points on the same structures for 1099 steps of smaller fragments without spin. Its barriers differed from our DFT code's by a mean 0.004 eV (0.6% of their mean size), and by at most 0.03."], "outcome": "The top is a saddle that was converged on DFT's forces, with a negative curvature along its mode. DFT relaxations from its two sides gave the structures before and after it. Those could stop at 0.05 eV/Å, so either may be a shelf and no true minimum.", "top_above_the_reactants_eV": {"rev-vdW-DF2": 0.7, "r²SCAN+rVV10": 0.74, "optB88-vdW": 0.63, "RPBE": 0.76, "range": "0.13 eV, 18% of their mean size (0.11 eV without RPBE)"}, "top_above_the_free_molecule_eV": {"rev-vdW-DF2": 0.45, "r²SCAN+rVV10": 0.44, "optB88-vdW": 0.33, "RPBE": 0.86, "range": "0.53 eV, 102% of their mean size (0.12 eV without RPBE)", "signs": "agree"}, "reaction_energy_eV": {"rev-vdW-DF2": -1.08, "r²SCAN+rVV10": -1.24, "optB88-vdW": -1.08, "RPBE": -0.82, "range": "0.42 eV, 40% of their mean size (0.16 eV without RPBE)", "signs": "agree"}, "rates": {"about": "By transition-state theory, at kT/h over the highest in free energy of the top and the two sides, with no tunnelling, diffusion or count of equivalent paths. Where two fragments meet, a constant is per site, and is to be multiplied by both coverages. The adsorbate's atoms vibrate harmonically on a rigid slab, with imaginary modes and those under 50 cm⁻¹ raised to that, which understates the entropy of what is loosely bound.", "°C": [200, 300, 400], "forward": {"rev-vdW-DF2_zero_point_change_to_the_top_eV": -0.12, "rev-vdW-DF2_prefactor_over_the_top_at_300_°C_per_s": "4.5e+12", "log10_rate_constant_per_s": {"rev-vdW-DF2": [6.3, 7.5, 8.4], "r²SCAN+rVV10": [5.9, 7.2, 8.1], "optB88-vdW": [7.1, 8.2, 8.9], "RPBE": [5.7, 7.0, 7.9], "range": [1.4, 1.2, 1.0], "range_without_RPBE": [1.2, 1.0, 0.8]}}, "backward": {"rev-vdW-DF2_zero_point_change_to_the_top_eV": -0.01, "rev-vdW-DF2_prefactor_over_the_top_at_300_°C_per_s": "9.6e+13", "log10_rate_constant_per_s": {"rev-vdW-DF2": [-5.0, -1.6, 0.7], "r²SCAN+rVV10": [-7.2, -3.4, -0.8], "optB88-vdW": [-4.3, -1.0, 1.3], "RPBE": [-2.8, 0.2, 2.3], "range": [4.4, 3.6, 3.1], "range_without_RPBE": [2.9, 2.4, 2.1]}}, "from_the_gas": {"about": "Of an ideal gas that is trapped at every collision, and then either leaves or takes this step, on 15 sites a nm².", "collisions_per_site_and_s_at_10_Pa": [14000.0, 13000.0, 12000.0], "log10_chance_per_collision": {"rev-vdW-DF2": [-6.0, -5.1, -4.4], "r²SCAN+rVV10": [-5.9, -5.0, -4.3], "optB88-vdW": [-4.7, -4.0, -3.5], "RPBE": [-10.4, -8.7, -7.5], "range": [5.7, 4.7, 4.0], "range_without_RPBE": [1.3, 1.1, 0.9]}}}, "in_rev-vdW-DF2": {"apart": {"CH3F*": "F to 1 Al", "CH3*": "C to 1 Al and 2 Ni", "F*": "F to 1 Al"}, "along_the_path": {"before": {"eV_against_the_top_on_the_structures_mesh": -0.68, "parting_C1–F5_Å": 1.43, "bonded": "F to 1 Al"}, "top": {"eV_against_the_top_on_the_structures_mesh": 0.0, "parting_C1–F5_Å": 1.98, "bonded": "F to 1 Al"}, "after": {"eV_against_the_top_on_the_structures_mesh": -2.0, "parting_C1–F5_Å": 2.92, "bonded": "C to 1 Al and 2 Ni; F to 1 Al"}}, "at_the_top": {"bonds_to_the_slab_Å": {"F5–Al(s)": [1.79]}, "own_bonds_Å": {"C1–H2": 1.09, "C1–H3": 1.09, "C1–H4": 1.09}, "bader_charge_e": -0.49, "bader_charges_e": {"C1": 0.07, "H2": 0.08, "H3": 0.08, "H4": 0.08, "F5": -0.8}, "work_function_eV": {"clean": 4.89, "with_it": 4.36}, "moment_of_the_cell_μB": 0.42, "largest_move_of_a_slab_atom_Å": 0.23, "wavenumbers_cm-1": "371i 57 64 82 88 126 370 611 617 946 1365 1368 3023 3195 3211", "structure_Å": "C1 0.00 0.00 3.31; H2 -0.91 -0.41 2.89; H3 0.24 1.04 3.10; H4 0.47 -0.50 4.15; F5 1.27 -0.79 2.01; Al(s) 1.17 -0.73 0.23"}}, "notes": ["In RPBE the reactant lies above the free molecule at this structure, so that method's rates here mean little.", "No barrier was sought between the gas and its adsorbed state."], "run_times": ["a search for a fragment's poses with the learned potential PET-MAD (69 atoms): 148 s on 16 vCPUs (AMD EPYC).", "a search for a step's saddles with the learned potential PET-MAD (69 atoms): 709 s on 16 vCPUs (AMD EPYC).", "rev-vdW-DF2 search for a saddle and its ends in our DFT code, with the learned potential PET-MAD choosing the steps, 3 runs (69 atoms): 475 to 1,171 s each on 16 vCPUs (AMD EPYC).", "rev-vdW-DF2 relaxation of a slab in our DFT code (64 atoms): 23 s on 16 vCPUs (AMD EPYC).", "rev-vdW-DF2 single point on a slab in our DFT code, with a search for lower electronic states, 4 runs (64 to 69 atoms): 11 to 292 s each on 16 vCPUs (AMD EPYC).", "r²SCAN+rVV10 single point on a slab in our DFT code, with a search for lower electronic states, 3 runs (64 to 69 atoms): 71 to 265 s each on 16 vCPUs (AMD EPYC).", "optB88-vdW single point on a slab in our DFT code, with a search for lower electronic states, 3 runs (64 to 69 atoms): 18 to 181 s each on 16 vCPUs (AMD EPYC).", "RPBE single point on a slab in our DFT code, with a search for lower electronic states, 3 runs (64 to 69 atoms): 17 to 179 s each on 16 vCPUs (AMD EPYC).", "searches for saddles and their ends with a learned potential, and not DFT (69 atoms): 56 s on one shared H100.", "rev-vdW-DF2 force constants of an adsorbate by finite differences in our DFT code, 2 runs (69 atoms): 348 to 533 s each on 16 vCPUs (AMD EPYC)."]}